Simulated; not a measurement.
{"formula": "AgCo2F6", "space_group": "P-1", "property": "lattice thermal conductivity", "of": {"temperature_K": 300}, "method": {"name": "the phonons' Boltzmann equation with three-phonon, four-phonon and isotope scattering but none by spins, and wave-like tunnelling between branches, on forces from r²SCAN+U", "program": "The DFT code, phono3py 4.13 and FourPhonon 1.3, with our own scripts for the force constants", "known_error": "In our test of r²SCAN near 300 K on 44 crystals that are bonded in three dimensions, it lay typically 13% above single crystals' measured values and 50% above polycrystals', and one in ten was off by a factor of 2. None of those was a metal or a magnet, or held hydrogen."}, "notes": ["The crystal is taken as perfectly ordered, and any mixing of its elements on one kind of site, as in a solid solution, would usually lower the conductivity, and greatly if their masses differ widely.", "The conductivity is a mean over directions, for the perfect lattice as it is at 0 K, whether or not that survives to this temperature.", "The force constants were fitted to the forces in 78 randomly displaced supercells, without the long-range forces of Born charges, for which the crystal's gap in r²SCAN+U is too narrow.", "The forces are those of the antiferromagnetic state that was calculated, at 0 K. Heat that the spins carry is left out, and so is their scattering of phonons. That scattering would lower the lattice's part, above all where the spins are disordered. In our test at 300 K, MnF₂, MnO and MnTe, and NiO and Fe₂O₃ with a U, came out at 0.7 to 1.4 times their measured conductivities, but Cr₂O₃ at 3.4 times.", "The strongest bonds set the cubic forces' share, which says little of a loosely held atom.", "The carriers' medians are weighted by the heat that each mode carries, and that of the free path needn't be the product of the other two. These medians follow whichever modes still carry the heat, so more scattering can raise them.", "Branches are counted from the lowest at each wavevector.", "The phonons' mesh has 1,331 wavevectors, and a listed mode's share of the heat is that of all its equivalent wavevectors together. The modes nearest Γ also stand for the longer waves that the mesh misses, so their shares, and those of the lowest frequencies, depend on the mesh.", "Tunnelling between branches is in the conductivity, and is left out of the shares of the heat and of the medians.", "The heat capacity and the diffusivity too are the vibrations' alone.", "Wavevectors q are in the reciprocal axes of the conventional cell.", "The remaining notes are on the crystal's structure and ground state.", "r²SCAN+U can choose the wrong magnetic order, or give one to a crystal that really has none."], "caution": "The crystal's structure or ground state is in some doubt; see the notes after the results.", "structure": {"cell": {"a": 4.713, "b": 5.225, "c": 5.282, "alpha": 117.65, "beta": 92.86, "gamma": 90.95}, "sites": [["Ag", "1a", 0, 0, 0], ["Co", "2i", 0.4985, 0.6647, 0.3298], ["F", "2i", 0.2708, 0.9916, 0.3416], ["F", "2i", 0.275, 0.3387, 0.9862], ["F", "2i", 0.2795, 0.6357, 0.6308]], "relaxed_in": "r²SCAN+U (U = 2.3 eV on Co)", "starting_structure": "a calculated one from the Alexandria database"}, "values": {"conductivity_W_per_m_K": 3.2, "conductivity_by_axis_W_per_m_K": {"a": 2.4, "b": 3.6, "c": 3.9}, "principal_conductivities_W_per_m_K": [2.3, 3.5, 4.0], "isotopically_pure_conductivity_W_per_m_K": 3.2, "conductivity_in_100_nm_grains_W_per_m_K": 2.8, "conductivity_by_axis_within_one_100_nm_grain_W_per_m_K": {"a": 2.1, "b": 3.0, "c": 3.3}, "frequency_below_which_heat_is_carried_in_100_nm_grains_cm-1": {"50%": 68, "90%": 223}, "percent_of_heat_by_the_lowest_three_branches_in_100_nm_grains": 66, "lattice_thermal_diffusivity_mm2_per_s": 1.1, "isochoric_heat_capacity_MJ_per_m3_K": 2.85, "heat_carriers": {"median_free_path_nm": 10, "median_speed_km_per_s": 2.1, "median_lifetime_ps": 4.3, "percent_of_heat_capacity_that_carries_half_the_heat": 2.1}, "frequency_below_which_heat_is_carried_cm-1": {"50%": 61, "90%": 199}, "percent_of_heat_by_frequency_cm-1": {"0 to 50": 39, "50 to 100": 35, "100 to 150": 11, "150 to 200": 5, "200 to 250": 3, "250 to 300": 2, "over 300": 4}, "percent_of_heat_by_branch": {"1": 24, "2": 25, "3": 23, "4": 3, "5": 3, "6": 3, "7 to 27": 19}, "modes_that_carry_the_most_heat": [{"branch": 3, "at": "q = (0, 1/11, −1/11)", "equivalent_wavevectors": 2, "frequency_cm-1": 37, "speed_km_per_s": 5.3, "lifetime_ps": 20, "percent_of_heat": 2.0}, {"branch": 3, "at": "q = (0, 0, 1/11)", "equivalent_wavevectors": 2, "frequency_cm-1": 33, "speed_km_per_s": 5.1, "lifetime_ps": 18, "percent_of_heat": 1.6}, {"branch": 3, "at": "q = (0, 1/11, 0)", "equivalent_wavevectors": 2, "frequency_cm-1": 33, "speed_km_per_s": 4.9, "lifetime_ps": 19, "percent_of_heat": 1.6}, {"branch": 3, "at": "q = (1/11, 0, 0)", "equivalent_wavevectors": 2, "frequency_cm-1": 25, "speed_km_per_s": 4.1, "lifetime_ps": 25, "percent_of_heat": 1.5}, {"branch": 1, "at": "q = (0, 0, 1/11)", "equivalent_wavevectors": 2, "frequency_cm-1": 15, "speed_km_per_s": 2.3, "lifetime_ps": 70, "percent_of_heat": 1.2}, {"branch": 2, "at": "q = (0, 1/11, 0)", "equivalent_wavevectors": 2, "frequency_cm-1": 15, "speed_km_per_s": 2.3, "lifetime_ps": 65, "percent_of_heat": 1.2}, {"branch": 2, "at": "q = (1/11, 0, 0)", "equivalent_wavevectors": 2, "frequency_cm-1": 16, "speed_km_per_s": 2.5, "lifetime_ps": 28, "percent_of_heat": 0.7}, {"branch": 3, "at": "q = (1/11, −1/11, 0)", "equivalent_wavevectors": 2, "frequency_cm-1": 39, "speed_km_per_s": 4.3, "lifetime_ps": 11, "percent_of_heat": 0.6}], "heat_capacity_weighted_anharmonic_linewidth_percent_of_frequency": 3.5, "cubic_forces_at_classical_thermal_displacements_percent_of_harmonic": 25, "four_phonon_percent_of_heat_carrying_phonons_scattering": 10, "tunnelling_percent_of_conductivity": 13}, "ground_state": {"method": "r²SCAN+U", "program": "dft", "energy_above_hull_meV_per_atom": 38, "magnetic_order": "antiferromagnetic"}, "notes_on_the_results": {"notes": ["The direction of the lowest principal value lies 18° from a.", "The conductivity would be 10% higher without four-phonon scattering, and 1% lower in the relaxation-time approximation.", "Our own correction for the longest sound waves, which phono3py's mesh samples poorly, gives 8% of the conductivity.", "The grains' walls are taken to scatter every phonon. The conductivity in grains includes 0.41 W/(m K) of tunnelling, which was calculated again with the walls' scattering added to the modes' widths. The values by axis within one grain include tunnelling.", "Tunnelling isn't calculated again for the mean values without four-phonon scattering and with one isotope of each element, but is held at 0.41 W/(m K).", "By the fitted force constants, the lowest optical mode at Γ is 110 cm⁻¹, moving the atoms mostly along a, with 83% of its kinetic energy on Co and 17% on F; and the lowest mode of the waves that double the cell, at q = (1/2, 1/2, 0), is 51 cm⁻¹, with 51% of its kinetic energy on Ag, 32% on Co and 17% on F. A mode can be low because its atoms are heavy, so these shares needn't show which atom is held most loosely.", "A separate calculation of its harmonic spectrum, by frozen waves, found no imaginary mode at its own wavevectors.", "The remaining notes are on the crystal's structure and ground state.", "The crystal's relaxation began in space group P-31m with 9 atoms in the primitive cell, and didn't keep that symmetry.", "The crystal has moments on Ag, which has no U, and in our tests on such compounds so narrow a gap in r²SCAN+U was typically a seventh of HSE06's."]}, "run_times": {"this_property": ["Drawing of randomly displaced supercells: 2 s on 4 vCPUs (AMD EPYC).", "r²SCAN+U single point, 82 runs (spin-polarised): from 80 s (54 atoms, 36 k-points) to 24 min (90 atoms, 4×4×4 k-mesh) on 16 vCPUs, summing to 7.2 h.", "phono3py and FourPhonon, phonon Boltzmann transport with three-phonon scattering and randomly sampled four-phonon processes, after a fit of force constants to given forces (9 atoms, 1,331 three-phonon q-points): 11 min on 16 vCPUs (Intel Xeon).", "Together these used 118 vCPU-hours."]}}